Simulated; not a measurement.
{"formula": "Ba2Au7Bi", "space_group": "P-4m2", "property": "relaxed structure and formation energy", "method": {"name": "r²SCAN", "program": "dft", "known_error": "On alloys and other crystals with few anions or none in our tests, it missed measured formation enthalpies by 0.05 eV per atom and volumes by 1.5% on average. Its competing phases and elements may have used any of our builds. Put on one zero, their energies agreed within 0.13 meV per atom in nine of ten, but about one magnetic run in fifty ended in another state."}, "notes": ["A learned potential took the relaxation's first steps, and DFT finished it. No distortion of lower symmetry was looked for, except any that an order of spins or orbitals brings, so the crystal may be unstable against one.", "The values with spin–orbit coupling rest on a further run, with no atom moved. All the others leave it out. In our tests on four compounds of Pb, formation energies lay 0.12 eV per atom below measured enthalpies on average without the coupling, and 0.03 below with it.", "The hull is built from a list of measured and predicted phases of these elements, in the same method. Most of those were relaxed by a learned potential and then loosely by DFT, which in a few left the potential's cell as it was.", "In our tests the cohesive energies of 22 transition metals missed by 0.4 eV per atom on average, and a compound carries its elements' errors in proportion.", "Without spin–orbit coupling, which lowers free atoms of Tl, Pb, Bi and Po, the cohesive energy is too high.", "The states at the Fermi level are averaged over about 0.1 eV.", "A label such as Au1 counts that element's sites, in the structure's order.", "The formation energy is relative to bcc Ba, fcc Au and rhombohedral Bi.", "Our list of phases has no other structure of this formula, so none was compared."], "structure": {"cell": {"a": 4.533, "c": 12.292}, "sites": [["Ba", "2g", 0, 0.5, 0.234], ["Au", "1a", 0, 0, 0], ["Au", "1b", 0.5, 0.5, 0], ["Au", "1c", 0.5, 0.5, 0.5], ["Au", "2g", 0, 0.5, 0.6496], ["Au", "2g", 0, 0.5, 0.8664], ["Bi", "1d", 0, 0, 0.5]], "relaxed_in": "r²SCAN", "before_relaxation": {"source": "a calculated one from the Alexandria database", "space_group": "P-4m2", "cell": {"a": 4.553, "c": 12.581}, "sites": [["Ba", "2g", 0, 0.5, 0.2339], ["Au", "1a", 0, 0, 0], ["Au", "1b", 0.5, 0.5, 0], ["Au", "1c", 0.5, 0.5, 0.5], ["Au", "2g", 0, 0.5, 0.6503], ["Au", "2g", 0, 0.5, 0.8651], ["Bi", "1d", 0, 0, 0.5]]}}, "values": {"formation_energy_eV_per_atom": -0.514, "energy_above_hull_meV_per_atom": 61, "cohesive_energy_eV_per_atom": 3.55, "band_gap_eV": 0.0, "states_at_fermi_level_per_eV_per_atom": 0.29, "unenhanced_sommerfeld_coefficient_mJ_per_K2_per_mol_of_atoms": 0.67, "density_g_per_cm3": 12.24, "volume_Å3_per_atom": 25.26, "magnetic_order": "none", "formation_energy_with_spin_orbit_eV_per_atom": -0.494, "band_gap_with_spin_orbit_eV": 0.0, "states_at_fermi_level_with_spin_orbit_per_eV_per_atom": 0.29, "dimensions_of_bonding": 3, "is_polar": false, "nearest_neighbours_Å": {"Au–Au": 2.66, "Au–Bi": 2.92, "Ba–Au": 3.43}, "neighbours": {"Ba": "14 Au at 3.43 to 3.98 Å and 2 Bi at 3.98 Å", "Au1 and Au2": "8 Au (4 at 2.80 and 4 at 3.21 Å) and 4 Ba at 3.66 Å [distorted cuboctahedron]", "Au3": "4 Au at 2.92 Å, 4 Bi at 3.21 Å and 4 Ba at 3.98 Å", "Au4": "3 Au (1 at 2.66 and 2 at 2.92 Å), 2 Bi at 2.92 Å and 4 Ba at 3.51 Å", "Au5": "5 Au (1 at 2.66 and 4 at 2.80 Å) and 4 Ba at 3.43 Å", "Bi": "8 Au (4 at 2.92 and 4 at 3.21 Å) and 4 Ba at 3.98 Å"}, "lowest_mixture_of_other_formulas": [{"formula": "BaAu5", "space_group": "P6/mmm", "share_of_atoms": 0.72, "formation_energy_eV_per_atom": -0.486, "structure_is_from": "the Materials Project"}, {"formula": "BaAuBi", "space_group": "P6_3/mmc", "share_of_atoms": 0.18, "formation_energy_eV_per_atom": -0.934}, {"formula": "BaAu2Bi2", "space_group": "P2_1/m", "share_of_atoms": 0.1, "formation_energy_eV_per_atom": -0.574, "structure_is_by_analogy": true}], "energy_above_that_mixture_meV_per_atom": 61}, "notes_on_the_results": {"notes": ["The relaxed crystal is itself among the listed phases, one from Alexandria.", "No lower state came from starting with parallel spins.", "Its electrons could fill whole bands, but these overlap the next by at least 1.77 eV."]}, "run_times": {"relaxation_and_ground_state": ["The learned potential PET-MAD, first guess at the structure, which DFT may not use (10 atoms): 9 s on 4 vCPUs (AMD EPYC).", "r²SCAN single point, 5 runs (10 atoms): from 14 s (128 k-points, light settings) to 29 s (384 k-points) on 4 vCPUs (AMD EPYC), summing to 1.7 min.", "r²SCAN relaxation (10 atoms, 144 k-points, 4 steps): 30 s on 4 vCPUs (AMD EPYC).", "r²SCAN single point with band energies (10 atoms, 196 k-points, bands at 93 k-points): 22 s on 16 vCPUs (AMD EPYC).", "r²SCAN single point with density of states (10 atoms, 147 k-points, 1,176-point k-mesh for the density of states): 21 s on 16 vCPUs (AMD EPYC).", "r²SCAN+SOC single point with density of states (10 atoms, 147 k-points, 1,176-point k-mesh for the density of states): 54 s on 16 vCPUs (AMD EPYC).", "Together these used 35 vCPU-minutes."]}}